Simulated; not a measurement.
{"formula": "AgPS3", "space_group": "C2/m", "property": "band gap under pressure", "method": {"name": "r²SCAN, from cells of slightly less and more volume with the shape and atoms relaxed, at 0 K", "program": "dft", "known_error": "In our tests of r²SCAN on nine mostly stiff crystals without moments, the gap's dE/d ln V was on average 1.0 eV from the measured one and its dE/dP 7 meV per GPa, though a soft crystal's error per GPa can be many times that."}, "notes": ["The remaining notes are on the crystal's structure and ground state.", "r²SCAN puts Cu's and Ag's filled d levels too high, so such a compound's gap is typically 0.6 to 1.1 eV too narrow, and can close."], "caution": "Some of these results are doubtful; see the notes after them.", "structure": {"cell": {"a": 11.604, "b": 7.022, "c": 7.064, "beta": 129.31}, "sites": [["Ag", "4g", 0, 0.23, 0], ["P", "4i", 0.1523, 0, 0.5886], ["S", "4h", 0, 0.2215, 0.5], ["S", "4i", 0.2, 0, 0.3601], ["S", "4i", 0.3227, 0, 0.9469]], "relaxed_in": "r²SCAN", "starting_structure": "a measured one from the Crystallography Open Database"}, "values": {"gap_slope_with_pressure_meV_per_GPa": 13.7, "gap_slope_with_log_volume_eV": -0.19, "least_direct_gap_slope_with_log_volume_eV": 0.39, "hydrostatic_bulk_modulus_GPa": 13.8}, "ground_state": {"method": "r²SCAN", "program": "dft", "energy_above_hull_meV_per_atom": 6, "band_gap_eV": 1.56, "magnetic_order": "none"}, "notes_on_the_results": {"notes": ["With 2% less and more volume (steps of 0.02 in ln V), and the shape and atoms relaxed, the pressure changes by +0.31 and −0.24 GPa, which is a bulk modulus of 13.8 GPa. Each 1% of volume changes a by 0.64%, b by 0.32% and c by 0.66%, and the angles too.", "The r²SCAN gap changes by +7 meV when squeezed and by 0 meV when stretched, so dE/d ln V is −0.19 eV and dE/dP is 13.7 meV per GPa. The two sides differ, so that slope is rough.", "The least direct gap changes by −5 meV when squeezed and by +11 meV when stretched, so its dE/d ln V is 0.39 eV and its dE/dP is −28.0 meV per GPa. The two sides differ, so that slope is rough.", "A slope of under 1 eV in the volume is within the method's error, so even its sign is unsure.", "The remaining notes are on the crystal's structure and ground state.", "Its volume ends 5% larger than in the measured structure from which it began, which is beyond the usual error."]}, "run_times": {"this_property": ["r²SCAN relaxation in a fixed cell, 9 runs (10 atoms, 192 k-points): from 7 s (4 steps) to 15 s (5 steps) on 16 vCPUs (AMD EPYC), summing to 1.7 min.", "r²SCAN single point with band energies, 3 runs (10 atoms, 48 k-points): from 12 s (bands at 58 k-points) to 14 s (bands at 67 k-points) on 4 vCPUs (AMD EPYC), summing to 39 s.", "Together these used 30 vCPU-minutes."]}}